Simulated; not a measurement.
{"formula": "FeNi4Pt", "space_group": "Cmmm", "property": "magnetocrystalline anisotropy and orbital moments", "method": {"name": "r²SCAN with spin–orbit coupling, in the projected form, by second variation, summed by tetrahedra", "program": "dft", "known_error": "On 20 ferromagnetic metals in our tests, given their measured structures and orders, it had the measured easy direction for 16 and the anisotropy constant within a factor of two for 10, but another order can reverse its sign. r²SCAN has no unique form for spins that can tilt. On 60 random magnets with small cells, in the DFT code but with smearing, older PAW data and coarser k-meshes, the spin–orbit part in its multicollinear form, which we trust less, differed from the projected form's by a median of 21%, and had the other sign for 6. In the projected form, second variation came within 10% of self-consistent runs for 56 of the 58 of those that had both."}, "notes": ["The anisotropy field is 2K/M, the magnetic hardness is √(K/μ₀M²), and the bound on the energy product is for a coercivity as large as that field.", "With so heavy an element, second variation can be a third off a self-consistent result.", "The anisotropy is for 0 K, and includes the dipolar energy. We haven't tested the orbital moments against measurements.", "An element's sites are numbered as they come in the structure.", "The remaining notes are on the crystal's structure and ground state.", "r²SCAN puts the magnetic metals Cr, Fe and Co too low in energy beside many of their compounds, so one that has been made can seem unstable, most of all where that element is among its competing phases.", "r²SCAN can give a metal moments that are too large, or that the real one lacks, and can choose the wrong order."], "values": {"anisotropy_constant_MJ_per_m3": 2.99, "anisotropy_energy_meV_per_magnetic_atom": 0.26, "easy_axis": "b", "hard_axis": "a", "direction_is_clear_of_the_k_point_error": true, "anisotropy_field_T": 6.8, "magnetic_hardness_parameter": 1.75, "bound_on_the_energy_product_kJ_per_m3": 243, "spin_magnetisation_T": 1.11, "orbital_moments_μB": {"spins along b": {"Fe": 0.069, "Ni1": 0.056, "Ni2": 0.052, "Pt": 0.088}, "spins along c": {"Fe": 0.06, "Ni1": 0.048, "Ni2": 0.031, "Pt": 0.096}}}, "structure": {"cell": {"a": 3.614, "b": 10.683, "c": 3.634}, "sites": [["Fe", "2a", 0, 0, 0], ["Ni", "4i", 0, 0.3303, 0], ["Ni", "4j", 0, 0.1719, 0.5], ["Pt", "2c", 0.5, 0, 0.5]], "relaxed_in": "r²SCAN", "starting_structure": "a calculated one from the Alexandria database"}, "ground_state": {"method": "r²SCAN", "program": "dft", "energy_above_hull_meV_per_atom": 26, "magnetic_order": "ferromagnetic"}, "notes_on_the_results": {"notes": ["Spin–orbit coupling is added to the collinear state by second variation. In r²SCAN the spin moments within atomic spheres are Fe 3.28, Ni1 0.87, Ni2 0.84, Pt 0.40 μB. The magnetic atoms are taken to be those of Fe, Ni1 and Ni2.", "The easiest direction is b. Spins along c cost 0.262 meV per magnetic atom more, and along a, the hardest, 0.297. The barrier between the first two is K = 2.99 MJ/m³, to within about 0.17 from the k-points and how they are summed.", "In meV per magnetic atom, the energy along c less that along b is made of +0.263 from spin–orbit coupling in second variation with smearing, −0.002 from removing the smearing and +0.001 from the dipolar fields between the atoms (without a sample's shape). Half the change in each element's spin–orbit energy is Fe +0.108, Ni −0.063, Pt +0.227. That splits what two elements cause together equally between them, and would add up to the first part if second order were exact.", "Orbital moments are means over a site's atoms, projected on orthogonalised (Löwdin) atomic orbitals, in second variation, and positive where parallel to the atom's spin.", "The dipolar part is summed over the spin density of the run without spin–orbit coupling. It leaves out each atom's field on itself, taking an atom to be all the points that lie nearest to it.", "In its projected form, r²SCAN sees the spin density only along the direction that is being tested, so a tilt of the spins away from that direction has no exchange field.", "The finest k-mesh has 4,608 points. The directions' energies are summed on it by tetrahedra, which have no smearing but converge more slowly with the k-mesh. The density, the spin and orbital moments and the elements' shares have a Gaussian smearing of 0.1 eV. The PAW data and the cutoff, of 627 eV, are the defaults of the DFT code."]}, "run_times": {"this_property": ["r²SCAN single point (6 atoms, 576 k-points, spin-polarised): 20 s on 4 vCPUs (Intel Xeon).", "NumPy and SciPy, dipolar sum over the spin density: 2 s on 4 vCPUs (Intel Xeon).", "r²SCAN single point with force-theorem magnetic anisotropy, continued from the converged state (6 atoms, 576 k-points, 4,608-point k-mesh for the non-self-consistent bands, spin-polarised): 3.0 min on 4 vCPUs (Intel Xeon).", "Together these used 13 vCPU-minutes."]}}